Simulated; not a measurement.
{"step": "CH3OH* → CH2OH* + H*", "covered_by": "PhEt*, 2 in the cell, or 1.3 a nm²", "abbreviations": {"PhEt": "ethylbenzene, C8H10"}, "face": "Ru(0001)", "about": "Part of a network of reactions for the thermal atomic layer deposition of Ru on itself. The slab was cut from the crystal at rev-vdW-DF2's lattice (a = 2.711, c = 4.276 Å), and is 6.4 Å thick, with its lowest 50% of atoms held. In rev-vdW-DF2's tests of this slab with Cl, CO and an adatom, a finer k-mesh than the energies' moved an energy of adsorption by up to 0.01 eV (0.5%), a wider cell (where the site was the same) by 0.01 eV (0.6%), and more held layers by 0.07 eV (3.3%), where the percentages are of those energies' mean size.", "method": "Plane-wave PAW DFT in our DFT code. rev-vdW-DF2 made the structures and vibrations, from starts that learned potentials proposed, and r²SCAN+rVV10, optB88-vdW and RPBE are single points on those structures. optB88-vdW is close kin to rev-vdW-DF2, so their agreement shows little. RPBE has no dispersion, so it binds large fragments too weakly, to the slab and to each other. A star marks what is adsorbed. Energies are electronic, with no zero-point energy unless they say so. PET-MAD ran with D3 dispersion. The slab is Ru100, with its lowest 50 atoms held, in a cell of 1.59 nm² by 25 Å, with a dipole correction. Its k-mesh is 2×2 shifted for structures and 3×3 shifted for energies, which are extrapolated from a Gaussian smearing of 0.2 eV. Each energy had a search for lower electronic states. rev-vdW-DF2's also tested for a magnet, and the other methods have spin only where it found one. In a bond or a structure the slab's atoms are marked (s) and the layer's (l), and z is from the slab's highest atom under the layer alone. Atoms count as bonded within 1.22 times the sum of their covalent radii plus 0.1 Å, and hollows of different stacking aren't told apart. Wavenumbers are with the slab held still, so by the reduced mass the stretch of a bond to one of its atoms is too low, by up to about half where that atom is much the lighter. The layer is held still too, so the stretch of a heavy atom's bond to one of its light atoms can be several times too low. The layer's copies are spectators, and whatever the equation names is added to them. Every structure has that same count, which stay whole on the slab but are arranged anew, and its energy is taken against the layer alone, as its own search arranged it, which needn't be the lowest way. What is added can squeeze the spectators into the rest of a small cell, which can cost more than on a wide face at this coverage. Only a metal atom that is added, bare or in a complex, may bond to spectators, and not if one of its ligands is their like. Any other bond to one counts as another species, and so as another step. Whether such a layer would form, or last at a process's temperature, isn't tested here. Each reactant and product is at its lowest found, in a cell of its own with the whole layer.", "the_layer_alone_in_rev-vdW-DF2": {"copies_by_their_bonds": {"C to 1 Ru (×5)": 2}}, "search": "The learned potential PET-MAD began 18 scans and 40 guesses with the bonds half made, tried tops in 112 further arrangements of the spectators, and refined the lowest. DFT tried 3 of its lowest paths, and a lower one may exist. Moves between sites, of the spectators too, are taken to be faster than the step.", "known_errors": ["Against 15 barriers of small molecules on Ru, Rh, Ir and NiAl, derived from measurements (three are those of functionals that match molecular beams, one of them RPBE), the mean absolute error was 0.41 eV (46% of the mean size) in rev-vdW-DF2, 0.50 (55%) in r²SCAN+rVV10, 0.35 (39%) in optB88-vdW and 0.16 (18%) in RPBE. On average rev-vdW-DF2 put the 7 from the gas 0.56 eV (77%) too low, the 5 splittings on the surface 0.29 eV (31%) too low and the 3 recombinations 0.28 eV (22%) too high. In rev-vdW-DF2, 29 differences between them of over 0.2 eV (0.87 on average) were 58% off, and 86% had the right sign. So rev-vdW-DF2 missed our pass mark (0.2 eV and 25%, with differences under 50% off and 85% right in sign). RPBE met it. Trends between faces are barely tested. No measured case had a halogen, a precursor or a large ligand, or was on Mo or a silicide.", "That check is of clean faces. Among spectators only two values were checked, water's binding among O on Ru and CO's barrier to burning among O on Rh (with 0.44 of a layer, against the measured 0.5), and the mean absolute error was 0.18 eV (20% of the mean size) in rev-vdW-DF2, 0.33 (37%) in r²SCAN+rVV10, 0.18 (21%) in optB88-vdW and 0.27 (30%) in RPBE. These are too few for a pass.", "A lower arrangement may exist. A fragment that is no step's reactant has seldom had such a start.", "Of 161 random states and tops on covered faces, a search twice as long from another seed found one lower by over 0.1 eV for 29 (18%), by 1.12 eV at most, and only a higher one for 25. It found one for 1 of the 2 that had none.", "In 14 random cases with no spin in the narrower cells, VASP's r²SCAN+rVV10 gave the saddles' heights over their two ends within 0.008 eV of this program's on average (1.0% of their mean size), and 0.04 eV at worst."], "outcome": "The top is a saddle that was converged on DFT's forces, with a negative curvature along its mode. DFT relaxations from its two sides gave the structures before and after it. Those could stop at 0.05 eV/Å, so either may be a shelf and no true minimum.", "top_above_the_reactants_eV": {"covered": {"rev-vdW-DF2": 0.75, "r²SCAN+rVV10": 0.75, "optB88-vdW": 0.85, "RPBE": 1.15, "range": "0.40 eV, 46% of their mean size (0.10 eV without RPBE)"}, "clean": {"rev-vdW-DF2": 0.66, "r²SCAN+rVV10": 0.64, "optB88-vdW": 0.77, "RPBE": 0.88}}, "top_above_the_free_molecule_eV": {"covered": {"rev-vdW-DF2": 0.14, "r²SCAN+rVV10": -0.02, "optB88-vdW": 0.2, "RPBE": 1.18, "range": "1.20 eV, 312% of their mean size (0.22 eV without RPBE)", "signs": "too near zero to tell"}, "clean": {"rev-vdW-DF2": -0.1, "r²SCAN+rVV10": -0.27, "optB88-vdW": -0.01, "RPBE": 0.76}}, "top_above_the_products_eV": {"covered": {"rev-vdW-DF2": 1.05, "r²SCAN+rVV10": 1.15, "optB88-vdW": 1.0, "RPBE": 1.01, "range": "0.15 eV, 14% of their mean size (0.15 eV without RPBE)"}, "clean": {"rev-vdW-DF2": 0.91, "r²SCAN+rVV10": 0.99, "optB88-vdW": 0.87, "RPBE": 0.81}}, "reaction_energy_eV": {"covered": {"rev-vdW-DF2": -0.29, "r²SCAN+rVV10": -0.39, "optB88-vdW": -0.15, "RPBE": 0.14, "range": "0.53 eV, 219% of their mean size (0.24 eV without RPBE)", "signs": "differ, but only by RPBE's"}, "clean": {"rev-vdW-DF2": -0.25, "r²SCAN+rVV10": -0.35, "optB88-vdW": -0.1, "RPBE": 0.07}}, "rise_of_the_top_from_the_clean_face_eV": {"rev-vdW-DF2": 0.24, "r²SCAN+rVV10": 0.26, "optB88-vdW": 0.21, "RPBE": 0.42, "range": "0.21 eV, 74% of their mean size (0.05 eV without RPBE)", "signs": "agree"}, "rates": {"about": "By transition-state theory, at kT/h over the highest in free energy of the top and the two sides, with no tunnelling, diffusion or count of equivalent paths. Where two fragments meet, a constant is per site, and is to be multiplied by both coverages. The adsorbate's atoms vibrate harmonically on a rigid slab, with imaginary modes and those under 50 cm⁻¹ raised to that, which understates the entropy of what is loosely bound. They leave out the layer's own vibrations and the entropy of its arrangements.", "°C": [200, 300, 400], "forward": {"rev-vdW-DF2_zero_point_change_to_the_top_eV": -0.17, "rev-vdW-DF2_prefactor_over_the_top_at_300_°C_per_s": "7.1e+11", "log10_rate_constant_per_s": {"rev-vdW-DF2": [5.6, 6.7, 7.5], "r²SCAN+rVV10": [5.6, 6.7, 7.5], "optB88-vdW": [4.6, 5.9, 6.8], "RPBE": [1.4, 3.2, 4.6], "range": [4.2, 3.5, 2.9], "range_without_RPBE": [1.0, 0.8, 0.7]}}, "backward": {"rev-vdW-DF2_zero_point_change_to_the_top_eV": 0.01, "rev-vdW-DF2_prefactor_over_the_top_at_300_°C_per_s": "2.8e+13", "log10_rate_constant_per_s": {"rev-vdW-DF2": [2.1, 4.1, 5.6], "r²SCAN+rVV10": [1.1, 3.3, 4.9], "optB88-vdW": [2.6, 4.6, 5.9], "RPBE": [2.5, 4.5, 5.9], "range": [1.5, 1.3, 1.0], "range_without_RPBE": [1.5, 1.3, 1.0]}}, "from_the_gas": {"about": "Of an ideal gas that is trapped at every collision, and then either leaves or takes this step, on 15 sites a nm². It assumes a free way to where the path begins, which may be a ready hole in the layer, so the real chance may be orders of magnitude lower.", "collisions_per_site_and_s_at_10_Pa": [14000.0, 13000.0, 12000.0], "log10_chance_per_collision_if_the_way_in_is_free": {"rev-vdW-DF2": [-4.5, -4.4, -4.2], "r²SCAN+rVV10": [-2.9, -3.0, -3.1], "optB88-vdW": [-5.2, -4.9, -4.7], "RPBE": [-15.6, -13.5, -12.0], "range": [12.7, 10.5, 8.9], "range_without_RPBE": [2.3, 1.9, 1.6]}}}, "in_rev-vdW-DF2": {"apart": {"CH3OH*": "O to 1 Ru", "CH2OH*": "C to 2 Ru; H to 1 Ru; O to 1 Ru", "H*": "H to 3 Ru"}, "along_the_path": {"before": {"eV_against_the_top_on_the_structures_mesh": -0.64, "parting_C1–H2_Å": 1.1, "bonded": "O to 1 Ru"}, "top": {"eV_against_the_top_on_the_structures_mesh": 0.0, "parting_C1–H2_Å": 1.47, "bonded": "C to 1 Ru; H to 1 Ru; O to 1 Ru"}, "after": {"eV_against_the_top_on_the_structures_mesh": -0.71, "parting_C1–H2_Å": 2.47, "bonded": "C to 1 Ru; H to 3 Ru; O to 1 Ru"}}, "at_the_top": {"bonds_to_the_slab_Å": {"C1–Ru(s)": [2.31], "H2–Ru(s)": [1.71], "O5–Ru(s)": [2.36]}, "own_bonds_Å": {"C1–H3": 1.1, "C1–H4": 1.1, "C1–O5": 1.44, "O5–H6": 0.99}, "bader_charge_e": -0.18, "bader_charges_e": {"C1": 0.28, "H2": -0.03, "H3": 0.05, "H4": 0.03, "O5": -1.05, "H6": 0.54}, "work_function_eV": {"the_layer_alone": 3.92, "with_it": 3.7}, "wavenumbers_cm-1": "955i 117 130 169 235 393 500 551 728 902 1040 1153 1290 1386 1730 2939 3018 3337", "to_the_nearest_spectators_Å": ["H3–H(l) 2.37", "O5–H(l) 2.84"], "structure_Å": "C1 0.00 0.00 2.21; H2 1.16 0.04 1.30; H3 -0.79 -0.75 2.37; H4 0.73 -0.08 3.04; O5 -0.62 1.30 2.22; H6 0.09 1.99 2.20; Ru(s) 0.26 -0.61 0.01; Ru(s) -1.10 1.73 -0.05; H(l) -3.14 -0.96 2.39; H(l) -2.17 3.16 3.72"}}, "notes": ["Some of the clean face's values are from a cell of another width."], "doubts": ["The barrier to getting through the layer from the gas has no estimate here, and may be what limits this step."], "run_times": ["a search for a fragment's layers with the learned potential PET-MAD (208 atoms): 3,954 s on 16 vCPUs (AMD EPYC).", "anneals by molecular dynamics, and relaxations with a learned potential, and not DFT (136 atoms): 114 s on one shared H100.", "relaxations with a learned potential, and not DFT (136 atoms): 2 s on one shared H100.", "rev-vdW-DF2 relaxation of a slab in our DFT code, 4 runs (136 atoms): 252 to 344 s each on 16 vCPUs (AMD EPYC).", "rev-vdW-DF2 single point on a slab in our DFT code, with a search for lower electronic states, 3 runs (136 to 142 atoms): 80 to 1,250 s each on 16 vCPUs (AMD EPYC).", "a search for a fragment's poses with the learned potential PET-MAD (106 atoms): 218 s on 16 vCPUs (AMD EPYC).", "a search for a step's saddles with the learned potential PET-MAD, 2 runs (106 to 142 atoms): 1,890 to 2,400 s each on 16 vCPUs (AMD EPYC, Intel Xeon).", "a search for a fragment's poses among spectators with the learned potential PET-MAD (142 atoms): 692 s on 16 vCPUs (Intel Xeon).", "rev-vdW-DF2 search for a saddle and its ends in our DFT code, with the learned potential PET-MAD choosing the steps (142 atoms): 2,050 s on 16 vCPUs (AMD EPYC).", "r²SCAN+rVV10 single point on a slab in our DFT code, with a search for lower electronic states, 2 runs (136 to 142 atoms): 437 to 517 s each on 16 vCPUs (AMD EPYC, Intel Xeon).", "optB88-vdW single point on a slab in our DFT code, with a search for lower electronic states, 2 runs (136 to 142 atoms): 108 to 120 s each on 16 vCPUs (AMD EPYC).", "RPBE single point on a slab in our DFT code, with a search for lower electronic states, 2 runs (136 to 142 atoms): 109 to 611 s each on 16 vCPUs (AMD EPYC, Intel Xeon).", "rev-vdW-DF2 force constants of an adsorbate by finite differences in our DFT code (142 atoms): 1,458 s on 16 vCPUs (AMD EPYC)."]}